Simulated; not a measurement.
{"formula": "KLiAl2Cl8", "space_group": "R-3", "property": "orbital make-up of the electronic states", "method": {"name": "r²SCAN+rVV10, with Löwdin's projections of the states", "program": "our DFT code", "known_error": "In our tests on 61 crystals, our DFT code and VASP agreed within 0.05 eV on a centre and 1 point on a share nine times in ten, but another choice of orbitals often changes a share by 10 to 60% of itself, and typically moves a centre by 0.1 eV, or by 0.3 for an early metal's d and 0.7 for a metal's p."}, "notes": ["Our DFT code projects the states on free atoms' orbitals, made orthogonal by Löwdin's method, and our own script averages over energy, so counts and shares are approximate.", "A shell's centre is the mean energy of the middle 80% of its filled states, over all its element's atoms, and its marks are the means around their 10% and 90% points. Its count includes its share of the bonds, so a formally empty shell has one too.", "Energies are from the valence-band top, and states are counted down to −17 eV. A shell may have gaps between its marks, so its centre is a mean and needn't be a level. Weight in a distant band can pull a mark far out, and the centre too.", "The shares of the highest filled and the lowest empty state are means over any states that are degenerate with them. Those within 0.3 eV can differ, since a flatter band nearby can outweigh that state.", "The remaining notes are on the crystal's structure and ground state.", "The gap of a halide in r²SCAN+rVV10 is typically 25 to 35% too narrow, by our tests."], "caution": "Some of these results are doubtful; see the notes after them.", "values": {"filled_shells": {"K 3p": {"electrons_per_atom": 6.0, "centre_eV": -11.41, "lower_mark_eV": -11.5, "upper_mark_eV": -11.4}, "Al 3p": {"electrons_per_atom": 1.5, "centre_eV": null, "lower_mark_eV": null, "upper_mark_eV": -1.6}, "Cl 3p": {"electrons_per_atom": 5.5, "centre_eV": -1.29, "lower_mark_eV": -3.1, "upper_mark_eV": -0.2}}, "shares_within_0.3_eV_of_the_valence_band_top_percent": {"Cl 3p": 99, "the rest": 1}, "shares_within_0.3_eV_of_the_conduction_band_bottom_percent": {"Cl 3p": 8, "Al 3p": 1, "the rest": 91}, "shares_of_the_highest_filled_state_percent": {"Cl 3p": 99, "the rest": 1}, "shares_of_the_lowest_empty_state_percent": {"Cl 3p": 6, "the rest": 94}}, "structure": {"cell": {"a": 6.192, "c": 26.499}, "sites": [["K", "3a", 0, 0, 0], ["Li", "3b", 0, 0, 0.5], ["Al", "6c", 0, 0, 0.2481], ["Cl", "6c", 0, 0, 0.329], ["Cl", "18f", -0.0049, 0.3286, 0.224]], "relaxed_in": "r²SCAN+rVV10", "starting_structure": "a calculated one from the Alexandria database"}, "ground_state": {"method": "r²SCAN+rVV10", "program": "our DFT code", "energy_above_hull_meV_per_atom": 6, "magnetic_order": "none"}, "notes_on_the_results": {"notes": ["Part of Al 3p lies far down, among the s bands, which pull its lower mark down to −13.7 eV, and can pull its centre too, which comes out at −7.08 eV, so neither is given as a value.", "The highest energy at which K 3p holds most of the states is −11.36 eV, and the next band begins 7.10 eV above that.", "The rest of the states lies in shells that aren't named, such as most elements' outer s, or in no orbital, as between the atoms. At the conduction-band bottom it is so large that the named shells are a poor description. Most metals' empty p shells aren't projected on, so their neighbours' counts and shares take in part of that weight."]}, "run_times": {"this_property": ["Our DFT code, r²SCAN+rVV10 single point with density of states (12 atoms, 5×5×5 k-mesh, 11×11×11 k-mesh for the density of states): 29 s on 16 vCPUs (Intel Xeon)."]}}